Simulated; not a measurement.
{"formula": "SrCuTeO6", "space_group": "P312", "property": "band gap", "method": {"name": "HSE06, without phonons or spin–orbit coupling, but for the values that name the coupling", "program": "dft", "known_error": "In our tests on nine magnetic oxides of copper, HSE06's gap was always wider than the measured one, by 1.4 eV on average."}, "notes": ["Whether the gap is direct is judged in the zone of the magnetic cell, which is twice as large as the crystal's primitive cell and folds its bands.", "HSE06 can hold up moments and open a false gap in a compound of more than divalent copper that is really a metal.", "That is with the moments along c, and is only an estimate, since a magnet's band edges may be other states in the two methods.", "The remaining notes are on the crystal's structure and ground state.", "r²SCAN can choose the wrong magnetic order, or give one to a crystal that really has none."], "caution": "The crystal's structure or ground state is in some doubt; see the notes after the results.", "structure": {"cell": {"a": 5.092, "c": 5.431}, "sites": [["Sr", "1a", 0, 0, 0], ["Cu", "1d", "1/3", "2/3", 0.5], ["Te", "1f", "2/3", "1/3", 0.5], ["O", "6l", 0.3801, 0.0015, 0.7002]], "relaxed_in": "r²SCAN", "starting_structure": "a calculated one from the Alexandria database"}, "values": {"band_gap_eV": 1.64, "gap_type": "indirect", "least_direct_gap_eV": 1.75, "band_gap_with_spin_orbit_eV": 1.64, "sizes_of_the_largest_moments_within_atomic_spheres_μB": {"Cu": 0.5, "O": 0.21}}, "ground_state": {"method": "r²SCAN", "program": "dft", "energy_above_hull_meV_per_atom": 69, "band_gap_eV": 0.49, "band_gap_with_spin_orbit_eV": 0.49, "magnetic_order": "antiferromagnetic"}, "notes_on_the_results": {"notes": ["Spin–orbit coupling doesn't change the gap in r²SCAN on this structure, and so is taken not to change HSE06's.", "The remaining notes are on the crystal's structure and ground state.", "A distortion to a lower symmetry strains the crystal by up to 2.1% and shifts atoms by up to 0.08 Å, which is averaged out in the structure that is given."]}, "run_times": {"this_property": ["HSE06 single point with band energies (18 atoms, 32 k-points, bands at 6 k-points, spin-polarised): 97 s on 16 vCPUs (Intel Xeon)."]}}